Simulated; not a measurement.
{"formula": "Ba2SmInSe5", "space_group": "Cmc2_1", "property": "relaxed structure and ground state", "method": {"name": "B3LYP", "program": "our DFT code", "in_general": "The crystal is relaxed with density functional theory in our DFT code, a plane-wave PAW code, using B3LYP, a hybrid functional that was fitted to molecules, with a fifth of exact exchange, with spin. DFT starts from a learned potential's guess (PET-MAD or PET-OMat) where that lies near the starting structure, and from the starting structure too where the guess goes far. A few collinear magnetic orders are tried wherever a moment survives, and the relaxation keeps the starting symmetry unless such an order lowers it. All this is at 0 K, for perfectly ordered crystals, without zero-point energy, spin–orbit coupling, a Hubbard U or long-range dispersion forces. Here r²SCAN relaxes each crystal first and searches its magnetic orders. B3LYP then relaxes it again on a coarser k-mesh, and its energy is corrected to the usual mesh by the change that r²SCAN shows between the two. In HSE06, where we tested it, that leaves an error of about 2 meV per atom in an insulator, and up to 20 in a metal. Where both functionals give a crystal no moments and a gap of over 0.15 eV, and r²SCAN shows that the coarser mesh displaces its structure, that is corrected in the same way.", "caveats": ["Sm's empty 4f level may really lie below the conduction band, and narrow the gap.", "Holding 4f in the core can leave false steps in formation energy against La and Lu, which keep it in the valence. We haven't measured them in B3LYP. A frozen 4f shell overstates the lanthanides' contraction. In our r²SCAN tests against measured cells, insulators' volumes were typically 2% too large with Pr or Nd and 1 to 2% too small with Dy to Tm, against 0.5% too large with Y, La or Lu.", "Our PAW files hold the 4f electrons of Sm in the core, as those of a trivalent ion, so its 4f moments and levels are left out unless a method treats that shell by name."]}, "notes": ["Sm is calculated as trivalent, with its 4f electrons held in the core, so their moment and levels are left out. Its PAW file is pslibrary's, regenerated by Quantum ESPRESSO 7.5's atomic code with an added f projector that was set by agreement with VASP."], "structure": {"cell": {"a": 4.37, "b": 19.607, "c": 13.735}, "sites": [["Ba", "4a", 0, 0.1167, 0], ["Ba", "4a", 0, 0.1303, 0.3622], ["Sm", "4a", 0, 0.2102, 0.6569], ["In", "4a", 0, 0.4447, 0.2437], ["Se", "4a", 0, 0.0492, 0.6335], ["Se", "4a", 0, 0.2903, 0.0154], ["Se", "4a", 0, 0.3144, 0.3064], ["Se", "4a", 0, 0.354, 0.6772], ["Se", "4a", 0, 0.4965, 0.9091]], "relaxed_in": "B3LYP", "starting_structure": "a measured one from the Crystallography Open Database", "before_relaxation": {"space_group": "Cmc2_1", "cell": {"a": 4.287, "b": 18.805, "c": 13.25}, "sites": [["Ba", "4a", 0, 0.1162, 0], ["Ba", "4a", 0, 0.1312, 0.3675], ["Sm", "4a", 0, 0.2108, 0.6642], ["In", "4a", 0, 0.4486, 0.2447], ["Se", "4a", 0, 0.0481, 0.6324], ["Se", "4a", 0, 0.291, 0.0208], ["Se", "4a", 0, 0.3143, 0.3153], ["Se", "4a", 0, 0.3588, 0.6814], ["Se", "4a", 0, 0.4948, 0.9163]]}}, "values": {"volume_Å3_per_atom": 32.69, "density_g_per_cm3": 5.28, "formation_energy_eV_per_atom": -1.902, "band_gap_eV": 2.32, "least_direct_gap_eV": 2.32, "magnetic_order_without_4f_moments": "none"}, "measured": ["Measured at 153 K: a = 4.287 Å, b = 18.805 Å and c = 13.250 Å (Yin et al., Inorganic Chemistry, 2012; COD 4329520). The relaxed volume is 10.2% larger. In the measured cell, the relaxed fractional coordinates put every atom within 0.09 Å of its measured place."], "notes_on_the_results": {"notes": ["Relaxed Ba₂SmInSe₅: space group Cmc2_1, 18 atoms in the primitive cell, 32.69 Å³ per atom, 5.28 g/cm³", "Neighbours: Ba1 and Ba2 have 8 Se at 3.32 to 4.05 Å [more Se from 4.72 Å]. Sm has 6 Se at 2.83 to 3.17 Å [SmSe₆ octahedron, uneven bonds, angles 85 to 97°]. In has 4 Se (1 at 2.55, 2 at 2.66 and 1 at 2.70 Å) [InSe₄, with angles of 98, 103, 110 and 119°]. Se1 has 2 In at 2.66 Å (110° apart), 1 Sm at 3.17 Å and 2 Ba at 3.73 and 4.05 Å. Se2 has 2 Sm at 2.92 Å (97° apart) and 3 Ba at 3.41 Å. Se3 has 1 In at 2.70 Å, 2 Sm at 3.04 Å and 3 Ba (1 at 3.69 and 2 at 3.70 Å). Se4 has 1 Sm at 2.83 Å and 4 Ba (2 at 3.32 and 2 at 3.37 Å). Se5 has 1 In at 2.55 Å and 4 Ba (2 at 3.37 and 2 at 3.45 Å). The shortest Sm–In distance is 3.93 Å.", "Formation energy: −1.902 eV per atom, from bcc Ba (space group Im-3m), rhombohedral Sm (space group R-3m), tetragonal In (space group I4/mmm) and trigonal Se (space group P3_121).", "Holding 4f in the core can leave false steps in formation energy against La and Lu, which keep it in the valence. We haven't measured them in B3LYP. A frozen 4f shell overstates the lanthanides' contraction. In our r²SCAN tests against measured cells, insulators' volumes were typically 2% too large with Pr or Nd and 1 to 2% too small with Dy to Tm, against 0.5% too large with Y, La or Lu. Sm's empty 4f level may really lie below the conduction band, and narrow the gap.", "Magnetism: no moments. Sm's 4f moment is left out, since its 4f electrons are held in the core.", "r²SCAN had relaxed the crystal to 30.83 Å³ per atom.", "Band gap (B3LYP): 2.32 eV, direct, at Γ. On this structure r²SCAN's gap is 1.59 eV, and direct."]}, "run_times": {"this_calculation": ["The learned potential PET-OMat, first guess at the structure, which DFT may not use (18 atoms): 9 s on 4 vCPUs (AMD EPYC).", "Our DFT code, r²SCAN single point, 4 runs (18 atoms): from 23 s (10 k-points) to 83 s (80 k-points) on 4 vCPUs (AMD EPYC), summing to 3.1 min.", "Our DFT code, r²SCAN relaxation (18 atoms, 20 k-points, 7 steps): 15 s on 16 vCPUs (AMD EPYC).", "Our DFT code, B3LYP relaxation (18 atoms, 10 k-points, 8 steps): 18 min on 16 vCPUs (Intel Xeon).", "Our DFT code, r²SCAN single point with band energies (18 atoms, 20 k-points, bands at 54 k-points): 39 s on 16 vCPUs (Intel Xeon).", "Our DFT code, r²SCAN single point with band energies (18 atoms, 20 k-points, bands at 5 k-points): 45 s on 4 vCPUs (Intel Xeon).", "Our DFT code, B3LYP single point (18 atoms, 20 k-points): 4.1 min on 32 vCPUs (AMD EPYC).", "Together these used 7.5 vCPU-hours."]}}